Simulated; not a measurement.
{"formula": "Sr2MgFeO6", "space_group": "Fm-3m", "property": "Bader charges", "method": {"name": "r²SCAN+U (U = 2.5 eV on Fe), with Bader's analysis of the density", "program": "our DFT code", "known_error": "In our tests on over 100 crystals, our DFT code's and VASP's mean charges of an element differed by 0.01 e in the median, and by about 0.3 e at most, in perchlorates, where our DFT code's match a calculation with all the electrons."}, "notes": ["A Bader charge is not an oxidation state: in a salt it's usually smaller, and in an alloy it also counts how the atoms share the space.", "Our own script averages the atoms' charges, and gives any maximum of the density on a bond between two like atoms of a non-metal or metalloid to those atoms.", "Electrons between the atoms, as in an electride, count as an atom's unless the density has a maximum there.", "The remaining notes are on the crystal's structure and ground state.", "r²SCAN+U can choose the wrong magnetic order, or give one to a crystal that really has none."], "caution": "The crystal's structure or ground state is in some doubt; see the notes after the results.", "structure": {"cell": {"a": 7.736}, "sites": [["Sr", "8c", 0.25, 0.25, 0.25], ["Mg", "4a", 0, 0, 0], ["Fe", "4b", 0.5, 0.5, 0.5], ["O", "24e", 0.2625, 0, 0]], "relaxed_in": "r²SCAN+U (U = 2.5 eV on Fe)", "starting_structure": "a calculated one from the Alexandria database"}, "values": {"mean_charges_e": {"Sr": 1.63, "Mg": 1.76, "Fe": 2.02, "O": -1.17}, "mean_basin_volumes_Å3": {"Sr": 15.3, "Mg": 4.3, "Fe": 6.0, "O": 12.5}}, "ground_state": {"method": "r²SCAN+U", "program": "our DFT code", "energy_above_hull_meV_per_atom": 57, "magnetic_order": "ferromagnetic"}, "notes_on_the_results": {"notes": ["The remaining notes are on the crystal's structure and ground state.", "The Fe ions lie on a symmetry axis and, by a rough count from the net moment, may have their d level partly filled. Uniform strains that split it led to no clearly lower state, but no run started from a Jahn–Teller distortion that alternates from ion to ion. So r²SCAN+U could have missed a gap that needs such a distortion, or an order of the orbitals or charges.", "The crystal comes out as a metal with its U, which suits insulators: a U favours moments, and an order of charges or orbitals that would open a gap can be missed."]}, "run_times": {"this_property": ["Our DFT code, r²SCAN+U single point with Bader charges (10 atoms, 1,024 k-points, spin-polarised): 37 s on 4 vCPUs (AMD EPYC)."]}}